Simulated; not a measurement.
{"formula": "SrCa2Se3", "space_group": "P-3m1", "property": "lattice thermal conductivity", "of": {"temperature_K": 300}, "method": {"name": "the phonons' Boltzmann equation with three-phonon, four-phonon and isotope scattering, and wave-like tunnelling between branches, on forces from r²SCAN+rVV10", "program": "The DFT code, phono3py 4.13 and FourPhonon 1.3, with our own scripts for the force constants", "known_error": "In our test of r²SCAN near 300 K on 44 crystals that are bonded in three dimensions, it lay typically 13% above single crystals' measured values and 50% above polycrystals', and one in ten was off by a factor of 2."}, "notes": ["Sr and Ca are ordered here on sites with like surroundings, over which a real sample may mix them at random. The conductivity is the ordered model's. Scattering by disorder is left out, so the disordered alloy's may be several times lower, above all where it mixes unlike masses.", "The conductivity is a mean over directions, for the perfect lattice as it is at 0 K, whether or not that survives to this temperature.", "The force constants were fitted to the forces in 124 randomly displaced supercells, with Born charges found by perturbation theory with r²SCAN.", "The strongest bonds set the cubic forces' share, which says little of a loosely held atom.", "The carriers' medians are weighted by the heat that each mode carries, and that of the free path needn't be the product of the other two. These medians follow whichever modes still carry the heat, so more scattering can raise them.", "Branches are counted from the lowest at each wavevector.", "The phonons' mesh has 2,023 wavevectors, and a listed mode's share of the heat is that of all its equivalent wavevectors together. The modes nearest Γ also stand for the longer waves that the mesh misses, so their shares, and those of the lowest frequencies, depend on the mesh.", "Tunnelling between branches is in the conductivity, and is left out of the shares of the heat and of the medians.", "The grains' walls are taken to scatter every phonon. The values by axis within one grain include tunnelling.", "An element's sites are numbered in the order in which the structure lists them.", "Wavevectors q are in the reciprocal axes of the conventional cell.", "The remaining notes are on the crystal's structure and ground state.", "The gap in r²SCAN+rVV10 is typically 20 to 30% too narrow, by our tests."], "structure": {"cell": {"a": 4.255, "c": 10.437}, "sites": [["Sr", "1a", 0, 0, 0], ["Ca", "2d", "1/3", "2/3", 0.3388], ["Se", "1b", 0, 0, 0.5], ["Se", "2d", "1/3", "2/3", 0.8217]], "relaxed_in": "r²SCAN+rVV10", "starting_structure": "a calculated one from the Open Quantum Materials Database"}, "values": {"conductivity_W_per_m_K": 9.2, "isotopically_pure_conductivity_W_per_m_K": 9.8, "conductivity_in_100_nm_grains_W_per_m_K": 6.2, "conductivity_by_axis_within_one_100_nm_grain_W_per_m_K": {"a": 6.4, "b": 6.4, "c": 5.9}, "frequency_below_which_heat_is_carried_in_100_nm_grains_cm-1": {"50%": 90, "90%": 136}, "percent_of_heat_by_the_lowest_three_branches_in_100_nm_grains": 49, "lattice_thermal_diffusivity_mm2_per_s": 6.3, "isochoric_heat_capacity_MJ_per_m3_K": 1.46, "heat_carriers": {"median_free_path_nm": 29, "median_speed_km_per_s": 2.2, "median_lifetime_ps": 13, "percent_of_heat_capacity_that_carries_half_the_heat": 5.2}, "frequency_below_which_heat_is_carried_cm-1": {"50%": 79, "90%": 130}, "percent_of_heat_by_frequency_cm-1": {"0 to 20": 6, "20 to 40": 14, "40 to 60": 16, "60 to 80": 15, "80 to 100": 18, "100 to 120": 15, "120 to 140": 10, "140 to 160": 3, "over 160": 3}, "percent_of_heat_by_branch": {"1": 25, "2": 17, "3": 17, "4": 7, "5": 9, "6": 7, "7 to 18": 17}, "modes_that_carry_the_most_heat": [{"branch": 2, "at": "q = (1/17, 0, 1/7)", "equivalent_wavevectors": 6, "frequency_cm-1": 18, "speed_km_per_s": 2.5, "lifetime_ps": 310, "percent_of_heat": 2.5}, {"branch": 1, "at": "q = (1/17, 0, 1/7)", "equivalent_wavevectors": 6, "frequency_cm-1": 18, "speed_km_per_s": 2.5, "lifetime_ps": 270, "percent_of_heat": 2.2}, {"branch": 1, "at": "q = (1/17, 1/17, 0)", "equivalent_wavevectors": 6, "frequency_cm-1": 23, "speed_km_per_s": 2.5, "lifetime_ps": 290, "percent_of_heat": 2.1}, {"branch": 3, "at": "q = (0, 0, 1/7)", "equivalent_wavevectors": 2, "frequency_cm-1": 21, "speed_km_per_s": 4.6, "lifetime_ps": 170, "percent_of_heat": 1.7}, {"branch": 1, "at": "q = (2/17, 1/17, 1/7)", "equivalent_wavevectors": 12, "frequency_cm-1": 37, "speed_km_per_s": 2.3, "lifetime_ps": 110, "percent_of_heat": 1.1}, {"branch": 3, "at": "q = (1/17, 0, 0)", "equivalent_wavevectors": 6, "frequency_cm-1": 26, "speed_km_per_s": 4.9, "lifetime_ps": 25, "percent_of_heat": 0.9}, {"branch": 1, "at": "q = (1/17, 1/17, 2/7)", "equivalent_wavevectors": 12, "frequency_cm-1": 33, "speed_km_per_s": 2.5, "lifetime_ps": 81, "percent_of_heat": 0.9}, {"branch": 3, "at": "q = (0, 1/17, 1/7)", "equivalent_wavevectors": 6, "frequency_cm-1": 33, "speed_km_per_s": 4.6, "lifetime_ps": 31, "percent_of_heat": 0.9}], "heat_capacity_weighted_anharmonic_linewidth_percent_of_frequency": 0.78, "cubic_forces_at_classical_thermal_displacements_percent_of_harmonic": 19, "four_phonon_percent_of_heat_carrying_phonons_scattering": 12, "tunnelling_percent_of_conductivity": 1}, "ground_state": {"method": "r²SCAN+rVV10", "program": "dft", "energy_above_hull_meV_per_atom": 9, "magnetic_order": "none"}, "notes_on_the_results": {"notes": ["The conductivity is the same in every direction, to within 0.1%.", "The conductivity would be 17% higher without four-phonon scattering, and 2% lower in the relaxation-time approximation.", "Our own correction for the longest sound waves, which phono3py's mesh samples poorly, gives 5% of the conductivity.", "By the fitted force constants, the lowest optical mode at Γ is 89 cm⁻¹, moving the atoms mostly perpendicular to c, with 52% of its kinetic energy on Se (45% on Se1), 36% on Sr and 11% on Ca; and the lowest mode of the waves that double the cell, at A, is 47 cm⁻¹, moving the atoms mostly perpendicular to c, with 50% of its kinetic energy on Se (50% on Se2) and 42% on Sr. A mode can be low because its atoms are heavy, so these shares needn't show which atom is held most loosely.", "A separate calculation of its harmonic spectrum, by frozen waves, found no imaginary mode at its own wavevectors."]}, "run_times": {"this_property": ["Drawing of randomly displaced supercells: 1 s on 4 vCPUs (Intel Xeon).", "r²SCAN+rVV10 single point, 94 runs: from 6 s (24 atoms, 16 k-points) to 25 s (30 atoms, 36 k-points) on 16 vCPUs, summing to 16 min.", "r²SCAN+rVV10 single point, 34 runs: from 15 s (18 atoms, 16 k-points) to 24 s (18 atoms, 18 k-points) on 4 vCPUs (AMD EPYC), summing to 11 min.", "r²SCAN DFPT permittivity and Born charges with their ground state (6 atoms, 81 k-points, further k-points of its own for the field's response): 33 s on 4 vCPUs (AMD EPYC).", "phono3py and FourPhonon, phonon Boltzmann transport with three-phonon scattering and randomly sampled four-phonon processes, after a fit of force constants to given forces (6 atoms, 2,023 three-phonon q-points): 3.4 min on 16 vCPUs (AMD EPYC).", "Together these used 5.9 vCPU-hours."]}}